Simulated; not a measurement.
{"formula": "LaCo6Sn4", "space_group": "P-6m2", "property": "Bader charges", "method": {"name": "r²SCAN, with Bader's analysis of the density", "program": "our DFT code", "known_error": "In our tests on over 100 crystals, our DFT code's and VASP's mean charges of an element differed by 0.01 e in the median, and by about 0.3 e at most, in perchlorates, where our DFT code's match a calculation with all the electrons."}, "notes": ["Sites are numbered by element in the order of the structure's list, and are given only where an element's atoms differ by 0.05 e or more.", "A Bader charge is not an oxidation state: in a salt it's usually smaller, and in an alloy it also counts how the atoms share the space.", "Our own script averages the atoms' charges, and gives any maximum of the density on a bond between two like atoms of a non-metal or metalloid to those atoms.", "Electrons between the atoms, as in an electride, count as an atom's unless the density has a maximum there.", "The values leave out spin–orbit coupling.", "The remaining notes are on the crystal's structure and ground state.", "r²SCAN puts the magnetic metals Cr, Fe and Co too low in energy beside many of their compounds, so one that has been made can seem unstable, most of all where that element is among its competing phases. r²SCAN puts grey tin, the reference for Sn, about 0.1 eV per atom too far below white tin, the metal (against the real difference in Mehl et al., arXiv:2010.07168). So a metal's formation energy can be about 0.1 eV too high for each Sn atom, as our fit to measured intermetallics also finds, with a wide scatter. That changes its energy above the hull only where elemental Sn is a competing phase.", "r²SCAN can give a metal moments that are too large, or that the real one lacks, and can choose the wrong order."], "structure": {"cell": {"a": 7.189, "c": 4.337}, "sites": [["La", "1a", 0, 0, 0], ["Co", "3j", 0.5547, 0.4453, 0], ["Co", "3k", 0.2188, 0.7812, 0.5], ["Sn", "1c", "1/3", "2/3", 0], ["Sn", "3k", 0.8122, 0.1878, 0.5]], "relaxed_in": "r²SCAN", "starting_structure": "a guess, made by putting other elements into a known structure and scaling its cell"}, "values": {"mean_charges_e": {"La": 1.44, "Co": -0.14, "Sn": -0.16}, "charges_of_unlike_sites_e": {"Co1": -0.1, "Co2": -0.17, "Sn1": -0.04, "Sn2": -0.19}, "mean_basin_volumes_Å3": {"La": 22.1, "Co": 14.5, "Sn": 21.3}}, "ground_state": {"method": "r²SCAN", "program": "our DFT code", "energy_above_hull_meV_per_atom": 227, "magnetic_order": "ferromagnetic"}, "run_times": {"this_property": ["Our DFT code, r²SCAN single point with Bader charges (11 atoms, 588 k-points, spin-polarised): 1.9 min on 16 vCPUs (Intel Xeon)."]}}